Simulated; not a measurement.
{"formula": "BiSc4N3", "space_group": "P6_3/mmc", "property": "band gap", "method": {"name": "HSE06, without phonons or spin–orbit coupling, but for the values that name the coupling", "program": "dft", "known_error": "In our tests HSE06 closed several narrow gaps, of up to 0.3 eV, and an optical one of 0.75 eV. A zero can also be false where the real crystal has a lower symmetry."}, "notes": ["The calculation keeps the crystal's symmetry, so it could miss a gap that needs orbitals or charges to order, or atoms to pair."], "structure": {"cell": {"a": 3.29, "c": 24.585}, "sites": [["Bi", "2c", "1/3", "2/3", 0.25], ["Sc", "4e", 0, 0, 0.15], ["Sc", "4f", "1/3", "2/3", 0.05], ["N", "2a", 0, 0, 0], ["N", "4f", "1/3", "2/3", 0.6072]], "relaxed_in": "r²SCAN", "starting_structure": "a calculated one from the Open Quantum Materials Database"}, "values": {"band_gap_eV": 0.0, "band_gap_with_spin_orbit_eV": 0.0}, "ground_state": {"method": "r²SCAN", "program": "dft", "energy_above_hull_meV_per_atom": 129, "band_gap_eV": 0.0, "band_gap_with_spin_orbit_eV": 0.0, "magnetic_order": "none"}, "notes_on_the_results": {"notes": ["When HSE06 is made self-consistent with spin–orbit coupling, there is still no gap."]}, "run_times": {"this_property": ["HSE06 single point with band energies (16 atoms, 128 k-points, bands at 3 k-points): 22 s on 16 vCPUs (AMD EPYC).", "r²SCAN+SOC single point with band energies (16 atoms, 200 k-points, with a search for the band edges over many further k-points): 15 s on 16 vCPUs (AMD EPYC).", "HSE06+SOC single point with band energies (16 atoms, 128 k-points, bands at 3 k-points): 5.1 min on 32 vCPUs (AMD EPYC).", "Together these used 2.9 vCPU-hours."]}}